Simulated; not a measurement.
{"step": "PH* → H* + P*", "face": "PtSi(011)", "about": "Part of a network of reactions for the thermal atomic layer deposition of PtSi on itself. The slab was cut from the crystal at rev-vdW-DF2's lattice (a = 5.657, b = 3.626, c = 5.967 Å), and is 8.2 Å thick, with its lowest 50% of atoms held and Si outermost. In rev-vdW-DF2 it had the lowest surface energy of 37 endings of 9 low-index faces that aren't polar, each in its smallest cell, at chemical potentials midway between those of the film's equilibria with its two neighbouring solids. In rev-vdW-DF2's tests of this slab with Cl, CO and an adatom, a finer k-mesh than the energies' moved an energy of adsorption by up to 0.02 eV (1.4%), and more held layers by 0.11 eV (9.7%), where the percentages are of those energies' mean size.", "method": "Plane-wave PAW DFT in our DFT code. rev-vdW-DF2 made the structures and vibrations, from starts that learned potentials proposed, and r²SCAN+rVV10, optB88-vdW and RPBE are single points on those structures. optB88-vdW is close kin to rev-vdW-DF2, so their agreement shows little, and RPBE has no dispersion, so it binds large fragments too weakly. A star marks what is adsorbed. Each fragment is alone in its cell on a clean face, where a film that grows is crowded and rough. Energies are electronic, with no zero-point energy unless they say so. The slab is Pt48Si48, with its lowest 48 atoms held, in a cell of 1.58 nm² by 22.5 Å, with a dipole correction. Its k-mesh is 2×2 shifted for structures and 2×2 shifted for energies, which are extrapolated from a Gaussian smearing of 0.2 eV. Each energy had a search for lower electronic states. rev-vdW-DF2's also tested for a magnet, and the other methods have spin only where it found one. Wavenumbers are with the slab held still, so by the reduced mass the stretch of a bond to one of its atoms is too low, by up to about half where that atom is much the lighter. Reactants and products are each at their lowest found, and apart, from runs that aren't among those timed here. Atoms count as bonded within 1.22 times the sum of their covalent radii plus 0.1 Å, and hollows of different stacking aren't told apart.", "search": "The learned potential PET-MAD began 18 scans and 40 guesses with the bonds half made, and refined the lowest, which it also tried at 24 other places. Another learned potential climbed from 32 copies of the lowest tops. DFT tried 4 of the lowest paths, and a lower one may exist. Moves between sites and conformers are taken to be faster than the step. One calculator jumped between all these structures, which is the likely cause of any warning on its trajectory's energy.", "known_errors": ["Against 15 barriers of small molecules on Ru, Rh, Ir and NiAl, derived from measurements (three are those of functionals that match molecular beams, one of them RPBE), the mean absolute error was 0.41 eV (46% of the mean size) in rev-vdW-DF2, 0.50 (55%) in r²SCAN+rVV10, 0.35 (39%) in optB88-vdW and 0.16 (18%) in RPBE. On average rev-vdW-DF2 put the 7 from the gas 0.56 eV (77%) too low, the 5 splittings on the surface 0.29 eV (31%) too low and the 3 recombinations 0.28 eV (22%) too high. In rev-vdW-DF2, 29 differences between them of over 0.2 eV (0.87 on average) were 58% off, and 86% had the right sign. So rev-vdW-DF2 missed our pass mark (0.2 eV and 25%, with differences under 50% off and 85% right in sign). RPBE met it. Trends between faces are barely tested. No measured case had a halogen, a precursor or a large ligand, or was on Mo or a silicide.", "A random 162 steps were searched again on PET-MAD alone, about three times as hard and from another seed. In rev-vdW-DF2 its top was over 0.1 eV lower (about 14% of a typical barrier) in 24, and that much higher in 11. Only 10 of the lower ones were converged saddles that lead to the products, and those were at most 0.5 eV lower.", "As a test of the program alone, VASP made r²SCAN+rVV10 single points on the same structures for 1099 steps of smaller fragments without spin. Its barriers differed from our DFT code's by a mean 0.004 eV (0.6% of their mean size), and by at most 0.03."], "outcome": "The top is a saddle that was converged on DFT's forces, with a negative curvature along its mode. DFT relaxations from its two sides gave the structures before and after it. Those could stop at 0.05 eV/Å, so either may be a shelf and no true minimum.", "top_above_the_reactants_eV": {"rev-vdW-DF2": 0.58, "r²SCAN+rVV10": 0.61, "optB88-vdW": 0.61, "RPBE": 0.57, "range": "0.04 eV, 7% of their mean size (0.03 eV without RPBE)"}, "reaction_energy_eV": {"rev-vdW-DF2": -0.27, "r²SCAN+rVV10": -0.3, "optB88-vdW": -0.26, "RPBE": -0.23, "range": "0.07 eV, 26% of their mean size (0.04 eV without RPBE)", "signs": "agree"}, "rates": {"about": "By transition-state theory, at kT/h over the highest in free energy of the top and the two sides, with no tunnelling, diffusion or count of equivalent paths. Where two fragments meet, a constant is per site, and is to be multiplied by both coverages. The adsorbate's atoms vibrate harmonically on a rigid slab, with imaginary modes and those under 50 cm⁻¹ raised to that, which understates the entropy of what is loosely bound.", "°C": [200, 300, 400], "forward": {"rev-vdW-DF2_zero_point_change_to_the_top_eV": -0.08, "rev-vdW-DF2_prefactor_over_the_top_at_300_°C_per_s": "5.9e+12", "log10_rate_constant_per_s": {"rev-vdW-DF2": [7.4, 8.3, 9.0], "r²SCAN+rVV10": [7.1, 8.1, 8.8], "optB88-vdW": [7.0, 8.0, 8.8], "RPBE": [7.4, 8.4, 9.1], "range": [0.4, 0.4, 0.3], "range_without_RPBE": [0.4, 0.3, 0.2]}}, "backward": {"rev-vdW-DF2_zero_point_change_to_the_top_eV": -0.07, "rev-vdW-DF2_prefactor_over_the_top_at_300_°C_per_s": "1.3e+13", "log10_rate_constant_per_s": {"rev-vdW-DF2": [4.7, 6.2, 7.3], "r²SCAN+rVV10": [4.1, 5.7, 6.8], "optB88-vdW": [4.6, 6.1, 7.2], "RPBE": [5.2, 6.6, 7.6], "range": [1.1, 0.9, 0.8], "range_without_RPBE": [0.6, 0.5, 0.5]}}}, "in_rev-vdW-DF2": {"apart": {"PH*": "P to 1 Pt and 1 Si", "H*": "H to 1 Si", "P*": "P to 2 Pt and 1 Si"}, "along_the_path": {"before": {"eV_against_the_top_on_the_structures_mesh": -0.54, "parting_P1–H2_Å": 1.44, "bonded": "P to 1 Pt and 1 Si"}, "top": {"eV_against_the_top_on_the_structures_mesh": 0.0, "parting_P1–H2_Å": 1.99, "bonded": "P to 1 Pt and 1 Si; H to 1 Si"}, "after": {"eV_against_the_top_on_the_structures_mesh": -0.5, "parting_P1–H2_Å": 3.82, "bonded": "P to 2 Pt and 1 Si; H to 1 Si"}}, "at_the_top": {"bonds_to_the_slab_Å": {"P1–Si(s)": [2.22], "P1–Pt(s)": [2.51], "H2–Si(s)": [1.61]}, "bader_charge_e": -0.83, "bader_charges_e": {"P1": -0.4, "H2": -0.43}, "work_function_eV": {"clean": 5.07, "with_it": 5.08}, "d_band_centre_of_the_bonded_atoms_when_clean_eV": -3.52, "largest_move_of_a_slab_atom_Å": 0.11, "wavenumbers_cm-1": "764i 135 182 336 670 1489", "structure_Å": "P1 0.00 0.00 1.41; H2 -1.95 -0.40 1.49; Pt(s) -0.26 -0.68 -0.99; Si(s) -0.15 1.72 0.01; Si(s) -2.50 -0.78 0.02"}}, "run_times": ["a search for a fragment's poses with the learned potential PET-MAD (98 atoms): 89 s on 16 vCPUs (AMD EPYC).", "a search for a step's saddles with the learned potential PET-MAD (98 atoms): 342 s on 16 vCPUs (AMD EPYC).", "rev-vdW-DF2 search for a saddle and its ends in our DFT code, with the learned potential PET-MAD choosing the steps, 2 runs (98 atoms): 810 to 1,016 s each on 16 vCPUs (AMD EPYC, Intel Xeon).", "rev-vdW-DF2 relaxation of a slab in our DFT code (96 atoms): 43 s on 16 vCPUs (AMD EPYC).", "rev-vdW-DF2 single point on a slab in our DFT code, with a search for lower electronic states, 3 runs (96 to 98 atoms): 43 to 395 s each on 16 vCPUs (AMD EPYC).", "r²SCAN+rVV10 single point on a slab in our DFT code, with a search for lower electronic states, 2 runs (96 to 98 atoms): 199 to 204 s each on 16 vCPUs (AMD EPYC, Intel Xeon).", "optB88-vdW single point on a slab in our DFT code, with a search for lower electronic states, 2 runs (96 to 98 atoms): 38 to 54 s each on 16 vCPUs (AMD EPYC).", "RPBE single point on a slab in our DFT code, with a search for lower electronic states, 2 runs (96 to 98 atoms): 33 to 36 s each on 16 vCPUs (AMD EPYC).", "searches for saddles and their ends with a learned potential, and not DFT (98 atoms): 4 s on one shared H100.", "rev-vdW-DF2 force constants of an adsorbate by finite differences in our DFT code (98 atoms): 578 s on 16 vCPUs (Intel Xeon)."]}